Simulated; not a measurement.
{"formula": "Ni5Ir", "space_group": "Amm2", "property": "Bader charges", "method": {"name": "r²SCAN, with Bader's analysis of the density", "program": "our DFT code", "known_error": "In our tests on over 100 crystals, our DFT code's and VASP's mean charges of an element differed by 0.01 e in the median, and by about 0.3 e at most, in perchlorates, where our DFT code's match a calculation with all the electrons."}, "notes": ["Sites are numbered by element in the order of the structure's list, and are given only where an element's atoms differ by 0.05 e or more.", "A Bader charge is not an oxidation state: in a salt it's usually smaller, and in an alloy it also counts how the atoms share the space.", "Our own script averages the atoms' charges, and gives any maximum of the density on a bond between two like atoms of a non-metal or metalloid to those atoms.", "Electrons between the atoms, as in an electride, count as an atom's unless the density has a maximum there.", "The values leave out spin–orbit coupling.", "The remaining notes are on the crystal's structure and ground state.", "The magnetic orders were compared without spin–orbit coupling, which is strong on Ir, and can change which is lowest.", "r²SCAN can give a metal moments that are too large, or that the real one lacks, and can choose the wrong order."], "values": {"mean_charges_e": {"Ni": 0.09, "Ir": -0.44}, "charges_of_unlike_sites_e": {"Ni1": 0.12, "Ni2": 0.15, "Ni3": 0.05, "Ni4": 0.07, "Ni5": 0.05}, "mean_basin_volumes_Å3": {"Ni": 10.5, "Ir": 15.5}}, "structure": {"cell": {"a": 4.107, "b": 2.55, "c": 12.996}, "sites": [["Ni", "2a", 0, 0, 0], ["Ni", "2a", 0, 0, 0.3245], ["Ni", "2a", 0, 0, 0.6598], ["Ni", "2b", 0.5, 0, 0.2161], ["Ni", "2b", 0.5, 0, 0.5548], ["Ir", "2b", 0.5, 0, 0.885]], "relaxed_in": "r²SCAN", "starting_structure": "a calculated one from the Alexandria database"}, "ground_state": {"method": "r²SCAN", "program": "our DFT code", "energy_above_hull_meV_per_atom": 61, "magnetic_order": "ferromagnetic"}, "notes_on_the_results": {"notes": ["The remaining notes are on the crystal's structure and ground state.", "Another structure of this formula, one from Alexandria in space group C2/m, lies 46 meV per atom below the crystal."]}, "run_times": {"this_property": ["Our DFT code, r²SCAN single point with Bader charges (6 atoms, 1,280 k-points, spin-polarised): 6.2 min on 4 vCPUs (Intel Xeon)."]}}